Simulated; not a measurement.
{"formula": "Ag3RhCl2F6", "space_group": "C2/m", "property": "relaxed structure and formation energy", "method": {"name": "r²SCAN", "program": "dft", "known_error": "On oxides and halides in our tests, it missed measured formation enthalpies by 0.07 eV per atom and volumes by 1% on average. Its competing phases and elements may have used any of our builds. Put on one zero, their energies agreed within 0.13 meV per atom in nine of ten, but about one magnetic run in fifty ended in another state."}, "notes": ["A learned potential took the relaxation's first steps, and DFT finished it. No distortion of lower symmetry was looked for, except any that an order of spins or orbitals brings, so the crystal may be unstable against one.", "The hull is built from a list of measured and predicted phases of these elements, in the same method. Most of those were relaxed by a learned potential and then loosely by DFT, which in a few left the potential's cell as it was.", "In our tests the cohesive energies of 22 transition metals missed by 0.4 eV per atom on average, and a compound carries its elements' errors in proportion.", "The states at the Fermi level are averaged over about 0.1 eV.", "A label such as Ag1 counts that element's sites, in the structure's order.", "The formation energy is relative to fcc Ag, fcc Rh, Cl₂ molecules and F₂ molecules.", "Our list of phases has no other structure of this formula, so none was compared.", "Without a U, r²SCAN can turn an insulating oxide or halide with moments into a metal.", "The calculation leaves out spin–orbit coupling, which is strong on Rh, and can change or remove the moments, and with them the order and any gap.", "r²SCAN can give a metal moments that are too large, or that the real one lacks, and can choose the wrong order."], "structure": {"cell": {"a": 12.636, "b": 6.502, "c": 4.744, "beta": 91.87}, "sites": [["Ag", "2a", 0, 0, 0], ["Ag", "4f", 0.25, 0.25, 0.5], ["Rh", "2d", 0, 0.5, 0.5], ["Cl", "4i", 0.1856, 0, 0.8405], ["F", "4i", 0.3744, 0, 0.268], ["F", "8j", 0.0687, 0.2847, 0.2909]], "relaxed_in": "r²SCAN", "before_relaxation": {"source": "a calculated one from the Alexandria database", "space_group": "C2/m", "cell": {"a": 12.785, "b": 6.728, "c": 4.918, "beta": 90.31}, "sites": [["Ag", "2a", 0, 0, 0], ["Ag", "4f", 0.25, 0.25, 0.5], ["Rh", "2d", 0, 0.5, 0.5], ["Cl", "4i", 0.1833, 0, 0.8213], ["F", "4i", 0.3724, 0, 0.2821], ["F", "8j", 0.0681, 0.2896, 0.2883]]}}, "values": {"formation_energy_eV_per_atom": -1.31, "energy_above_hull_meV_per_atom": 0, "cohesive_energy_eV_per_atom": 3.14, "band_gap_eV": 0.0, "states_at_fermi_level_per_eV_per_atom": 0.32, "unenhanced_sommerfeld_coefficient_mJ_per_K2_per_mol_of_atoms": 0.76, "density_g_per_cm3": 5.21, "volume_Å3_per_atom": 16.23, "magnetic_order": "ferromagnetic", "kind_of_order_is_decided_in_this_method": true, "net_moment_μB_per_formula_unit": 1.62, "dimensions_of_bonding": 3, "is_polar": false, "nearest_neighbours_Å": {"Rh–F": 1.9, "Ag–Cl": 2.45, "Ag–F": 2.45}, "neighbours": {"Ag1": "4 F at 2.45 Å and 2 Cl at 2.49 Å [AgF₄Cl₂ octahedron, angles 81 to 99°]", "Ag2": "2 Cl at 2.45 Å and 4 F (2 at 2.48 and 2 at 2.54 Å)", "Rh": "6 F (2 at 1.90 and 4 at 1.94 Å) [RhF₆ octahedron, angles 85 to 95°]", "Cl": "3 Ag (2 at 2.45 and 1 at 2.49 Å)", "F1": "1 Rh at 1.90 Å and 2 Ag at 2.54 Å", "F2": "1 Rh at 1.94 Å and 2 Ag at 2.45 and 2.48 Å"}, "shortest_distances_of_other_pairs_Å": {"Ag–Ag": 3.25, "Ag–Rh": 3.55}, "lowest_mixture_of_other_formulas": [{"formula": "Ag2RhF6", "space_group": "P4_2/mnm", "share_of_atoms": 0.6, "formation_energy_eV_per_atom": -1.543, "structure_is_from": "OQMD"}, {"formula": "Ag3Cl5", "space_group": "C2/m", "share_of_atoms": 0.267, "formation_energy_eV_per_atom": -0.584, "structure_is_by_analogy": true}, {"formula": "AgRhF6", "space_group": "R-3", "share_of_atoms": 0.133, "formation_energy_eV_per_atom": -1.585, "structure_is_from": "Alexandria"}], "energy_above_that_mixture_meV_per_atom": -18}, "notes_on_the_results": {"notes": ["Through its 2 Cl and 4 F, Ag1 shares corners with 8 Ag (Ag–F/Cl–Ag 118 to 122°) and 4 Rh. Through its 2 Cl and 4 F, Ag2 shares edges with 2 Ag and 2 Rh, and corners with 4 Ag (Ag–F/Cl–Ag 118 to 122°). Through its 6 F, Rh shares edges with 4 Ag, and corners with 4 Ag.", "The relaxed crystal is itself among the listed phases, one from Alexandria."]}, "run_times": {"relaxation_and_ground_state": ["The learned potential PET-MAD, first guess at the structure, which DFT may not use (12 atoms): 15 s on 4 vCPUs (AMD EPYC).", "r²SCAN single point, 2 runs (12 atoms): 19 s (144 k-points, light settings) and 22 s (48 k-points, spin-polarised) on 4 vCPUs (Intel Xeon).", "r²SCAN single point, 18 runs (spin-polarised): from 4 s (12 atoms, 144 k-points, light settings) to 93 s (24 atoms, 256 k-points) on 16 vCPUs, summing to 8.2 min.", "r²SCAN relaxation, 3 runs (spin-polarised): from 14 s (12 atoms, 192 k-points, 7 steps) to 3.3 min (24 atoms, 256 k-points, 5 steps) on 16 vCPUs, summing to 6.6 min.", "r²SCAN single point with band energies (12 atoms, 512 k-points, bands at 323 k-points, spin-polarised): 22 s on 16 vCPUs (AMD EPYC).", "Together these used 4.1 vCPU-hours."]}}